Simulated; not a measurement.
{"formula": "GdCuO2", "space_group": "P6_3/mmc", "property": "orbital make-up of the electronic states", "method": {"name": "r²SCAN, with Löwdin's projections of the states", "program": "our DFT code", "known_error": "In our tests on 61 crystals, our DFT code and VASP agreed within 0.05 eV on a centre and 1 point on a share nine times in ten, but another choice of orbitals often changes a share by 10 to 60% of itself, and typically moves a centre by 0.1 eV, or by 0.3 for an early metal's d and 0.7 for a metal's p."}, "notes": ["Our DFT code projects the states on free atoms' orbitals, made orthogonal by Löwdin's method, and our own script averages over energy, so counts and shares are approximate.", "A shell's centre is the mean energy of the middle 80% of its filled states, over all its element's atoms, and its marks are the means around their 10% and 90% points. Its count includes its share of the bonds, so a formally empty shell has one too.", "What a shell has below the lowest energy that is counted, as in the 2s bands of N, O and F, is left out, so its count can be short.", "r²SCAN puts Gd's filled 4f states about 3 eV too high, and its empty ones too low.", "Energies are from the valence-band top, and states are counted down to −12 eV. A shell may have gaps between its marks, so its centre is a mean and needn't be a level. Weight in a distant band can pull a mark far out, and the centre too.", "The shares of the highest filled and the lowest empty state are means over any states that are degenerate with them. Those within 0.3 eV can differ, since a flatter band nearby can outweigh that state.", "The rest of the states lies in shells that aren't named, such as most elements' outer s, or in no orbital, as between the atoms. Most metals' empty p shells aren't projected on, so their neighbours' counts and shares take in part of that weight.", "The d shell of Gd is wide enough to take in part of the neighbours' states, so its weight in the filled states can be too high.", "These states are calculated without spin–orbit coupling, which would split Gd 4f.", "The remaining notes are on the crystal's structure and ground state.", "r²SCAN binds monovalent Cu in oxides too weakly against divalent Cu and the metal, by about 0.1 eV for each Cu atom in our test against measurement. So it makes Cu₂O unstable against CuO and Cu, though the real one is stable.", "The gap in r²SCAN is typically 20 to 30% too narrow, by our tests.", "r²SCAN can choose the wrong magnetic order, or give one to a crystal that really has none."], "structure": {"cell": {"a": 3.612, "c": 11.331}, "sites": [["Gd", "2a", 0, 0, 0], ["Cu", "2c", "1/3", "2/3", 0.25], ["O", "4f", "1/3", "2/3", 0.0909]], "relaxed_in": "r²SCAN", "starting_structure": "a calculated one from the Open Quantum Materials Database"}, "values": {"filled_shells": {"Gd 5d": {"electrons_per_atom": 1.2, "centre_eV": -3.6, "lower_mark_eV": -5.1, "upper_mark_eV": -0.7}, "Gd 4f": {"electrons_per_atom": 7.1, "centre_eV": -3.29, "lower_mark_eV": -3.8, "upper_mark_eV": -2.6}, "Cu 3d": {"electrons_per_atom": 9.6, "centre_eV": -0.98, "lower_mark_eV": -3.3, "upper_mark_eV": -0.2}, "O 2p": {"electrons_per_atom": 5.0, "centre_eV": -3.5, "lower_mark_eV": -5.0, "upper_mark_eV": -1.2}}, "shares_within_0.3_eV_of_the_valence_band_top_percent": {"Cu 3d": 66, "O 2p": 23, "Gd 5d": 2, "Gd 4f": 2, "the rest": 7}, "shares_within_0.3_eV_of_the_conduction_band_bottom_percent": {"Gd 5d": 40, "Gd 4f": 14, "O 2p": 7, "Cu 3d": 4, "the rest": 34}, "shares_of_the_highest_filled_state_percent": {"Cu 3d": 67, "O 2p": 15, "Gd 5d": 1, "Gd 4f": 1, "the rest": 17}, "shares_of_the_lowest_empty_state_percent": {"Gd 5d": 55, "O 2p": 9, "Cu 3d": 1, "the rest": 34}}, "ground_state": {"method": "r²SCAN", "program": "our DFT code", "energy_above_hull_meV_per_atom": 21, "magnetic_order": "antiferromagnetic"}, "run_times": {"this_property": ["Our DFT code, r²SCAN single point with density of states (32 atoms, 48 k-points, 360-point k-mesh for the density of states, spin-polarised): 92 s on 16 vCPUs (AMD EPYC)."]}}